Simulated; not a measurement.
{"formula": "YMgAl0.476In0.524", "space_group": "P-62m", "property": "random alloy", "of": {"alloy": "YMgAl1-xInx", "x": 0.524}, "method": {"name": "r²SCAN on a special quasirandom cell of 63 atoms, at 0 K and without the entropy of mixing", "program": "The DFT code, and icet 4.0 for the arrangement", "known_error": "We have no test on such alloys, and in our tests on eight alloys of two metals, the mixing energy missed the measured or fitted one by 17 meV per atom on average, and by 48 in Cu–Au."}, "notes": ["Neither end member was found to have moments, and the cell was calculated without spin.", "The distances are means over each shared site's 9 nearest atoms.", "Al is spread evenly over 2 kinds of site, though real atoms may prefer one.", "The formation energy is relative to hcp Y (ferromagnetic in r²SCAN, unlike the real metal; the moments lower that metal by about 40 meV per Y atom), hcp Mg, fcc Al and tetragonal In."], "values": {"mixing_energy_meV_per_atom": 1.8, "interaction_parameter_eV_per_shared_site": 0.021, "formation_energy_eV_per_atom": -0.446, "density_g_per_cm3": 4.19, "volume_Å3_per_atom": 24.61, "volume_above_vegards_law_percent": 0.0, "mean_nearest_neighbour_distances_Å": {"Y–Al": 3.18, "Y–In": 3.22, "Mg–Al": 2.88, "Mg–In": 2.93}}, "structure": {"cell": {"a": 7.447, "c": 4.612}, "sites": [["Y", "3f", 0.434, 0, 0], ["Mg", "3g", 0.7587, 0, 0.5], [{"Al": 0.476, "In": 0.524}, "1a", 0, 0, 0], [{"Al": 0.476, "In": 0.524}, "2d", "1/3", "2/3", 0.5]], "relaxed_in": "r²SCAN", "starting_structure": "one between the relaxed YMgAl and YMgIn, both begun in the structure of YMgAl, which is a calculated one from the Materials Project"}, "ground_state": {"method": "r²SCAN", "program": "dft", "energy_above_hull_meV_per_atom": 2}, "notes_on_the_results": {"notes": ["The mixing energy takes the end members on the cell's own k-points, and would be 2.0 meV per atom with them on their usual meshes. In our tests on small cells of metals, the k-points left errors of up to 4 meV per atom in the mixing energy.", "The structure is the supercell's average, in YMgAl's symmetry, and the atoms lie up to 0.07 Å from its sites. A learned potential took the relaxation's first steps, and DFT finished it."]}, "run_times": {"this_property": ["r²SCAN single point, 5 runs (9 atoms): from 9 s (200 k-points, light settings) to 18 s (539 k-points) on 4 vCPUs (AMD EPYC), summing to 75 s.", "r²SCAN relaxation (9 atoms, 200 k-points, 4 steps): 17 s on 4 vCPUs (AMD EPYC).", "r²SCAN single point with band energies (9 atoms, 243 k-points, bands at 116 k-points): 10 s on 16 vCPUs (AMD EPYC).", "The learned potential PET-MAD, first guess at the structure, which DFT may not use (9 atoms): 15 s on 4 vCPUs (AMD EPYC).", "r²SCAN single point, 7 runs (9 atoms): from 11 s (200 k-points, light settings) to 55 s (448 k-points) on 4 vCPUs (AMD EPYC), summing to 3.0 min.", "r²SCAN single point (63 atoms, 64 k-points): 1.9 min on 16 vCPUs (AMD EPYC).", "r²SCAN relaxation (9 atoms, 200 k-points, 5 steps): 19 s on 4 vCPUs (AMD EPYC).", "r²SCAN relaxation (63 atoms, 36 k-points, 4 steps): 2.5 min on 16 vCPUs (AMD EPYC).", "r²SCAN single point with band energies, 2 runs (9 atoms, 243 k-points): 12 s (bands at 108 k-points) and 12 s (bands at 298 k-points) on 16 vCPUs (AMD EPYC).", "r²SCAN single point with band energies, 2 runs (9 atoms, 243 k-points): 15 s (bands at 14 k-points) and 16 s (bands at 17 k-points) on 4 vCPUs (AMD EPYC).", "The learned potential PET-MAD, relaxations of the shaken end members, with the choice of their supercell, 2 runs: 37 s (63 atoms) and 61 s (108 atoms) on 4 vCPUs (AMD EPYC).", "HSE06 single point with band energies, 2 runs (9 atoms, 96 k-points, bands at 5 k-points): 36 to 46 s each on 16 vCPUs (AMD EPYC).", "icet and the learned potential PET-MAD, search for a special quasirandom structure, and its relaxation to start DFT from (63 atoms): 32 s on 4 vCPUs (AMD EPYC).", "Together these used 2.2 vCPU-hours.", "Its runs, timed or not, include those on its pure end members."]}}